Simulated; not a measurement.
{"formula": "Ag2GaSbSe4", "space_group": "I-4", "property": "refractive index and optical absorption", "method": {"name": "r²SCAN+rVV10 by independent particles, moved to HSE06's gap, without excitons, local fields, phonons or spin–orbit coupling", "program": "dft", "known_error": "In our tests on 54 crystals with direct gaps over 1.2 eV, it missed the refractive index measured below the gap by 3% on average, while Abbe numbers were about a quarter too high, and absorption near the edge was often only half the measured."}, "notes": ["Local fields, which are strong in a molecule or a molecular ion, would lower the index most along its bonds, and can halve the birefringence. If p, d or f levels of Sb form a band edge, spin–orbit coupling mixes them, which can brighten a weak or forbidden transition, though not one that parity forbids.", "The onsets share the error of HSE06's gap. In our tests on 80 compounds of Cu or Ag, HSE06 missed the measured gap by 0.35 eV on average, and was usually too narrow.", "Coordinates of k are in the reciprocal axes of the conventional cell.", "The remaining notes are on the crystal's structure and ground state.", "r²SCAN+rVV10 puts Cu's and Ag's filled d levels too high, so such a compound's gap is typically 0.6 to 1.1 eV too narrow, and can close."], "caution": "Some of these results are doubtful; see the notes after them.", "structure": {"cell": {"a": 6.054, "c": 11.974}, "sites": [["Ag", "2a", 0, 0, 0], ["Ag", "2c", 0, 0.5, 0.25], ["Ga", "2b", 0, 0, 0.5], ["Sb", "2d", 0, 0.5, 0.75], ["Se", "8g", 0.2224, 0.2441, 0.3869]], "relaxed_in": "r²SCAN+rVV10", "starting_structure": "a calculated one from the Alexandria database"}, "values": {"refractive_index_at_long_wavelengths": 3.04, "electronic_permittivity": 9.25, "refractive_index_at_589_nm": 3.11, "refractive_index_at_589_nm_by_polarisation": {"across c": 3.05, "along c": 3.31}, "birefringence_at_long_wavelengths": 0.042, "birefringence_at_589_nm": 0.266, "abbe_number": null, "onset_of_direct_absorption_at_1_per_μm_eV": 1.76, "onset_above_band_gap_eV": 0.39, "onset_of_direct_absorption_at_10_per_μm_eV": 1.83, "direct_absorption_at_589_nm_per_μm": 33, "efficiency_of_an_ideal_solar_cell_0.5_μm_thick_by_direct_absorption_percent": 20.4}, "ground_state": {"method": "r²SCAN+rVV10", "program": "dft", "energy_above_hull_meV_per_atom": 125, "magnetic_order": "none"}, "notes_on_the_results": {"notes": ["Every transition is moved up by 0.40 eV, which makes the least direct gap 1.73 eV, as in HSE06. The band gap in HSE06 is 1.36 eV, and without phonons nothing is absorbed between the two.", "The transition across r²SCAN+rVV10's least direct gap, at a point near k = (0.02, 0.21, 1), is weak: its Kane energy 2|p|²/m is 0.07 eV, as a mean over polarisations (0.11 across c and 0.00 along c). The first transition at that point whose mean Kane energy is 1 eV or more lies 2.07 eV higher. But absorption is strong just above that gap, so the transition across the least direct gap doesn't describe the edge.", "The polarisations' onsets lie close together: their spread, from where one reaches 1 per μm to where all do, is 0.02 eV.", "Up to 9 eV, the mean ε₂, smoothed by 0.1 eV, has 5 peaks, of which the lowest in energy and the most prominent are 10 at 2.0 eV, 12 at 2.9 eV, 7.7 at 3.8 eV and 8.3 at 5.6 eV.", "Light of 589 nm lies above the direct gap, so the index there is the real part of a complex one, which we haven't tested and which can change fast with the wavelength. The mean index doesn't rise from 656 nm to 486, where it is 4.28 and 3.79, so it has no Abbe number.", "Sunlight (AM1.5G) offers 34.2 mA/cm² above the band gap of 1.36 eV, of which a film 500 nm thick on a mirror, with no reflection at its front, absorbs 21.0 by direct transitions. With only the radiative loss of a perfect absorber with that gap, a film's efficiency would be 20.4%. With so indirect a gap a real film also absorbs with a phonon's help, as silicon does, and could be far more efficient.", "Spin–orbit coupling, which is left out, narrows the least direct gap by 0.14 eV, and may move the onsets by as much."]}, "run_times": {"this_property": ["HSE06 single point with band energies (8 atoms, 75 k-points, bands at 9 k-points): 27 s on 16 vCPUs (AMD EPYC).", "r²SCAN+rVV10 single point with independent-particle optics (8 atoms, 75 k-points, 105 bands, k·p interpolation between the k-points): 48 s on 4 vCPUs (AMD EPYC).", "r²SCAN+rVV10 single point with independent-particle optics (8 atoms, 75 k-points, 1 k-point for the optics, 13 empty bands): 39 s on 4 vCPUs (AMD EPYC).", "Together these used 13 vCPU-minutes."]}}